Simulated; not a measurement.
{"formula": "Ba2GaSe4", "space_group": "P2_1/c", "property": "relaxed structure and ground state", "method": {"name": "vdW-DF-cx", "program": "VASP 6.6.1", "in_general": "The crystal is relaxed with density functional theory in VASP, a plane-wave PAW code, using vdW-DF-cx, a nonlocal van der Waals functional, with spin. DFT starts from a learned potential's guess (PET-MAD or PET-OMat) where that lies near the starting structure, and from the starting structure too where the guess goes far. A few collinear magnetic orders are tried wherever a moment survives, and the relaxation keeps the starting symmetry unless such an order lowers it. All this is at 0 K, for perfectly ordered crystals, without zero-point energy, spin–orbit coupling or a Hubbard U. VASP gives the energies, forces and stresses, and our own optimiser moves the atoms and the cell, with the stress corrected for the finite cutoff."}, "structure": {"cell": {"a": 13.162, "b": 6.402, "c": 20.405, "beta": 104.41}, "sites": [["Ba", "4e", 0.0254, 0.2322, 0.1875], ["Ba", "4e", 0.1193, 0.2378, 0.4615], ["Ba", "4e", 0.3521, 0.7431, 0.4505], ["Ba", "4e", 0.3915, 0.2352, 0.283], ["Ga", "4e", 0.1961, 0.6798, 0.6007], ["Ga", "4e", 0.3878, 0.1735, 0.5977], ["Se", "4e", 0.0797, 0.7275, 0.1676], ["Se", "4e", 0.1072, 0.7362, 0.4813], ["Se", "4e", 0.1866, 0.0464, 0.3245], ["Se", "4e", 0.1878, 0.0753, 0.824], ["Se", "4e", 0.2275, 0.1978, 0.126], ["Se", "4e", 0.3754, 0.7035, 0.1159], ["Se", "4e", 0.3849, 0.245, 0.4825], ["Se", "4e", 0.4541, 0.736, 0.3199]], "relaxed_in": "vdW-DF-cx", "starting_structure": "a calculated one from the Materials Project", "before_relaxation": {"space_group": "P2_1/c", "cell": {"a": 13.436, "b": 6.541, "c": 21.035, "beta": 104.29}, "sites": [["Ba", "4e", 0.0275, 0.2315, 0.1876], ["Ba", "4e", 0.1184, 0.2372, 0.462], ["Ba", "4e", 0.3542, 0.7432, 0.4515], ["Ba", "4e", 0.3932, 0.235, 0.2838], ["Ga", "4e", 0.1965, 0.6831, 0.5998], ["Ga", "4e", 0.3849, 0.1769, 0.5982], ["Se", "4e", 0.0793, 0.7272, 0.1644], ["Se", "4e", 0.1108, 0.735, 0.4827], ["Se", "4e", 0.1867, 0.0503, 0.3258], ["Se", "4e", 0.1879, 0.0802, 0.8251], ["Se", "4e", 0.2286, 0.1868, 0.1258], ["Se", "4e", 0.3726, 0.693, 0.1157], ["Se", "4e", 0.3837, 0.2453, 0.4857], ["Se", "4e", 0.4579, 0.7362, 0.3218]]}}, "values": {"volume_Å3_per_atom": 29.74, "density_g_per_cm3": 5.27, "formation_energy_eV_per_atom": -1.477, "band_gap_eV": 0.94, "least_direct_gap_eV": 0.94, "magnetic_order": "none"}, "notes_on_the_results": {"notes": ["Relaxed Ba₂GaSe₄: space group P2_1/c, 56 atoms in the primitive cell, 29.74 Å³ per atom, 5.27 g/cm³", "Neighbours: Ba1 has 9 Se at 3.22 to 3.56 Å. Ba2 has 8 Se at 3.22 to 3.47 Å. Ba3 has 8 Se at 3.26 to 3.57 Å [BaSe₈ triangular dodecahedron]. Ba4 has 8 Se (7 at 3.24 to 3.40 and 1 at 4.09 Å) and 1 Ga at 3.82 Å [1 more Se at 4.51 Å]. Ga1 and Ga2 have 4 Se at 2.37 to 2.48 Å [GaSe₄ tetrahedron, angles 100 to 127°]. Se1 and Se8 have 1 Ga at 2.37 to 2.40 Å and 4 Ba at 3.22 to 3.56 Å. Se2 has 1 Ga at 2.45 Å and 5 Ba at 3.23 to 3.47 Å. Se3 and Se4 have 1 Se at 2.42 Å and 5 Ba at 3.24 to 3.57 Å. Se5 has 2 Ga at 2.46 and 2.48 Å (113° apart) and 3 Ba (1 at 3.22, 1 at 3.33 and 1 at 3.40 Å). Se6 has 2 Ga at 2.42 and 2.45 Å (113° apart) and 2 Ba at 3.25 and 3.33 Å. Se7 has 1 Ga at 2.39 Å and 5 Ba (4 at 3.26 to 3.42 and 1 at 4.09 Å).", "Formation energy: −1.477 eV per atom, from bcc Ba (space group Im-3m), α-Ga (space group Cmce) and trigonal Se (space group P3_121).", "Magnetism: no moments survive from a start with parallel spins.", "Band gap (vdW-DF-cx): 0.94 eV, direct, at the zone-boundary point k = (0, 0.5, 0). The valence bands are as high at a point near k = (0.5, 0.44, 0), to within 0.01 eV. Here k is in the reciprocal axes of the conventional cell."]}, "run_times": {"this_calculation": ["The learned potential PET-MAD, first guess at the structure, which DFT may not use (56 atoms): 14 s on 4 vCPUs (AMD EPYC).", "VASP, vdW-DF-cx single point, 2 runs (56 atoms): 6.2 min (4 k-points, spin-polarised, light settings) and 27 min (18 k-points) on 32 vCPUs (AMD EPYC).", "The learned potential PET-OMat, finite-difference Hessian to precondition DFT's relaxation, 2 runs (56 atoms): 17 to 24 s each on 4 vCPUs.", "VASP, vdW-DF-cx relaxation, 2 runs (56 atoms): 26 min (4 k-points, 5 steps) and 41 min (8 k-points, 6 steps) on 32 vCPUs (AMD EPYC).", "VASP, vdW-DF-cx single point with band energies (56 atoms, 18 k-points, bands at 75 k-points): 1.8 h on 32 vCPUs (Intel Xeon).", "Together these used 111 vCPU-hours."]}}